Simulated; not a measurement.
{"formula": "Ca2Pd3As2", "space_group": "C2/m", "property": "relaxed structure and formation energy", "method": {"name": "r²SCAN", "program": "dft", "known_error": "On compounds other than oxides and halides in our tests, it missed measured formation enthalpies by 0.06 eV per atom and volumes by 1.6% on average. Its competing phases and elements may have used any of our builds. Put on one zero, their energies agreed within 0.13 meV per atom in nine of ten, but about one magnetic run in fifty ended in another state."}, "notes": ["A learned potential took the relaxation's first steps, and DFT finished it. No distortion of lower symmetry was looked for, except any that an order of spins or orbitals brings, so the crystal may be unstable against one.", "The hull is built from a list of measured and predicted phases of these elements, in the same method. Most of those were relaxed by a learned potential and then loosely by DFT, which in a few left the potential's cell as it was.", "In our tests the cohesive energies of 22 transition metals missed by 0.4 eV per atom on average, and a compound carries its elements' errors in proportion.", "The states at the Fermi level are averaged over about 0.1 eV.", "A label such as Pd1 counts that element's sites, in the structure's order.", "The formation energy is relative to fcc Ca, fcc Pd (ferromagnetic in r²SCAN, unlike the real metal; the moments lower that metal by about 10 meV per Pd atom) and black As (not its usual form).", "Our list of phases has no other structure of this formula, so none was compared."], "structure": {"cell": {"a": 10.23, "b": 4.123, "c": 6.93, "beta": 113.18}, "sites": [["Ca", "4i", 0.3685, 0, 0.2356], ["Pd", "2a", 0, 0, 0], ["Pd", "4i", 0.132, 0, 0.4353], ["As", "4i", 0.3473, 0, 0.7811]], "relaxed_in": "r²SCAN", "before_relaxation": {"source": "a calculated one from the Alexandria database", "space_group": "C2/m", "cell": {"a": 10.306, "b": 4.141, "c": 7.006, "beta": 113.35}, "sites": [["Ca", "4i", 0.3683, 0, 0.2351], ["Pd", "2a", 0, 0, 0], ["Pd", "4i", 0.1311, 0, 0.4356], ["As", "4i", 0.3477, 0, 0.7812]]}}, "values": {"formation_energy_eV_per_atom": -0.866, "energy_above_hull_meV_per_atom": 81, "cohesive_energy_eV_per_atom": 4.04, "band_gap_eV": 0.0, "states_at_fermi_level_per_eV_per_atom": 0.44, "unenhanced_sommerfeld_coefficient_mJ_per_K2_per_mol_of_atoms": 1.03, "density_g_per_cm3": 6.79, "volume_Å3_per_atom": 19.19, "magnetic_order": "none", "dimensions_of_bonding": 3, "is_polar": false, "nearest_neighbours_Å": {"Pd–As": 2.54, "Ca–As": 2.96}, "neighbours": {"Ca": "4 As (1 at 2.96, 2 at 2.99 and 1 at 3.07 Å) and 8 Pd at 3.08 to 3.47 Å", "Pd1": "4 As at 2.67 Å, 2 Pd at 2.78 Å and 6 Ca (4 at 3.23 and 2 at 3.47 Å)", "Pd2": "3 As (1 at 2.54 and 2 at 2.61 Å), 4 Pd (1 at 2.78, 2 at 3.03 and 1 at 3.16 Å) and 5 Ca (2 at 3.08, 1 at 3.23 and 2 at 3.24 Å)", "As": "5 Pd (1 at 2.54, 2 at 2.61 and 2 at 2.67 Å) and 4 Ca (1 at 2.96, 2 at 2.99 and 1 at 3.07 Å)"}, "shortest_distances_of_other_pairs_Å": {"Ca–Ca": 3.59}, "lowest_mixture_of_other_formulas": [{"formula": "CaPd2As", "space_group": "Pnma", "share_of_atoms": 0.571, "formation_energy_eV_per_atom": -0.866, "structure_is_from": "Alexandria"}, {"formula": "CaPdAs", "space_group": "P-6m2", "share_of_atoms": 0.429, "formation_energy_eV_per_atom": -1.058, "structure_is_by_analogy": true}], "energy_above_that_mixture_meV_per_atom": 81}, "notes_on_the_results": {"notes": ["Through its 4 As, Ca shares edges with 3 Ca and 4 Pd, and corners with 6 Ca (Ca–As–Ca 87 to 136°) and 12 Pd. Through its 4 As, Pd1 shares edges with 6 Ca and 4 Pd, and corners with 4 Ca and 8 Pd (Pd–As–Pd 129 to 141°). Through its 3 As, Pd2 shares edges with 1 Ca and 3 Pd, and corners with 10 Ca and 6 Pd (Pd–As–Pd 105 to 141°).", "No lower state came from starting with parallel spins."]}, "run_times": {"relaxation_and_ground_state": ["The learned potential PET-MAD, first guess at the structure, which DFT may not use (7 atoms): 7 s on 4 vCPUs (AMD EPYC).", "r²SCAN single point, 4 runs (7 atoms): from 12 s (240 k-points, light settings) to 26 s (240 k-points, spin-polarised, light settings) on 4 vCPUs (AMD EPYC), summing to 69 s.", "r²SCAN single point (7 atoms, 756 k-points): 10 s on 16 vCPUs (AMD EPYC).", "r²SCAN relaxation (7 atoms, 288 k-points, 6 steps): 13 s on 16 vCPUs (AMD EPYC).", "r²SCAN single point with band energies (7 atoms, 384 k-points, bands at 424 k-points): 12 s on 16 vCPUs (AMD EPYC).", "Together these used 14 vCPU-minutes."]}}